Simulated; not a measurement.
{"formula": "Eu2TeI2", "space_group": "R-3m", "property": "magnetic ground state among collinear orders", "method": {"name": "r²SCAN+rVV10", "program": "dft", "known_error": "On compounds whose moments are Eu's in our tests, it told rightly whether a magnet has a net moment or is an antiferromagnet in 40 of 65, gave a net moment to 25 of the 51 antiferromagnets, and gave moments to all 6 that have no magnetic order. Its competing phases and elements may have used any of our builds. Put on one zero, their energies agreed within 0.13 meV per atom in nine of ten, but about one magnetic run in fifty ended in another state."}, "notes": ["The moments are spins alone, and a site's is that within a sphere whose radius is about 0.4 of its atom's shortest bond.", "The values with spin–orbit coupling rest on a further run, with no atom moved and the spins started along c. All the others leave it out.", "r²SCAN can make the volume of a compound of divalent Eu 5% too small.", "r²SCAN puts europium's filled 4f states too high, so the real gap may be much wider than r²SCAN's.", "The ground state's two gaps alone don't show whether spin–orbit coupling has inverted the bands.", "With spin–orbit coupling a gap in r²SCAN+rVV10 is usually too narrow, unless the bands are inverted, so it needn't be nearer the real one than the gap without."], "caution": "Some of these results are doubtful; see the notes after them.", "values": {"magnetic_order": "ferromagnetic", "kind_of_order_is_decided_in_this_method": false, "net_moment_μB_per_formula_unit": 14.0, "magnetisation_T": 0.82, "site_moments_μB": {"Eu": 6.91, "Te": -0.07, "I": -0.04}, "with_spin_orbit": {"sizes_of_spin_moments_μB": {"Eu": 6.88}, "net_spin_moment_μB_per_formula_unit": 13.96}, "without_it_on_the_same_k_points": {"sizes_of_spin_moments_μB": {"Eu": 6.91}, "net_spin_moment_μB_per_formula_unit": 14.0}, "list_of_orders": [{"order": "spins opposed in none of the Eu–Eu pairs at 4.62 Å, none at 6.54 Å and all at 6.99 Å", "energy_meV_per_magnetic_atom": 0.0}, {"order": "parallel spins", "energy_meV_per_magnetic_atom": 0}, {"order": "spins opposed in 1/3 of the Eu–Eu pairs at 4.62 Å, all at 6.54 Å and none at 6.99 Å", "energy_meV_per_magnetic_atom": 3.2}, {"order": "spins opposed in 1/3 of the Eu–Eu pairs at 4.62 Å, all at 6.54 Å and all at 6.99 Å", "energy_meV_per_magnetic_atom": 3.2}]}, "structure": {"cell": {"a": 4.619, "c": 32.3}, "sites": [["Eu", "6c", 0, 0, 0.3918], ["Te", "3a", 0, 0, 0], ["I", "6c", 0, 0, 0.2184]], "relaxed_in": "r²SCAN+rVV10", "starting_structure": "a calculated one from the Alexandria database"}, "ground_state": {"method": "r²SCAN+rVV10", "program": "dft", "energy_above_hull_meV_per_atom": 9}, "notes_on_the_results": {"notes": ["By their coarse meshes of k-points, the list's energies can be several meV off.", "The magnetic order is undecided, since the lowest states are too close to rank with confidence. One of them has opposed spins and no net moment, and the values are for another. The pairs that Te bridges at over 140° are Eu–Te–Eu at 6.54 Å (180°).", "This is the lowest state found from nine collinear starts. The list's distances and energies, per Eu, are from rougher runs with fewer k-points, on the structure relaxed from parallel spins. With the full k-points, and relaxed only where that promised a gain, the best other state lies within 0.1 meV per Eu of it. In the rougher runs, an opposed order at +3.2 meV per Eu has a gap in r²SCAN+rVV10 that is 0.21 eV wider than parallel spins'. The list leaves out further states, from +3.4 up."]}}